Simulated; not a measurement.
{"film": "amorphous Ga–Zn oxide (Ga:Zn = 2:1)", "defect": "one added H", "method": "Plane-wave PAW DFT in VASP 6.6.1, with the potentials In_d, Ga_d_GW, Zn, O and H, at 450 eV, in a periodic amorphous cell of about 72 metal atoms, made self-consistent at the one k-point (¼, ¼, ¼). Each run begins with a rough one in PBEsol, which in a charged cell gives a BRMIX warning, as it starts from neutral atoms. Every run is a single point at a structure that r²SCAN relaxed in our DFT code, in a cell that a learned potential had quenched. A defect's structure is a minimum from a search about one site. It needn't be the lowest there, nor its charge the stable one. The cell has one defect for about 100 O, and a uniform background cancels any charge. Its O are matched to the perfect film's by the least movement, which also names any vacant site, and a distance from the defect is from the nearest of that site and its H. r²SCAN and LAK are meta-GGAs, and HSE06 is a screened hybrid. A quadrupole coupling, as NMR sees it, is C_Q = eQV_zz/h, where V_zz is the largest principal value in size of the electric field gradient at the nucleus, with the atoms at rest and no spin. η is that tensor's asymmetry, from 0 to 1, and near 1 the sign of C_Q means little. Q is 2.85783 for ²H, −25.58 for ¹⁷O, 772 for ¹¹⁵In, 107 for ⁷¹Ga and 122 for ⁶⁷Zn, in mb (Pyykkö, Mol. Phys. 116, 1328, 2018), the last good to 8%. The cores are frozen, so their polarisation is left out. The atoms described are any H, any hydroxyl's O, the nearest metal to any H on metal and, where electrons are trapped, the nearby metal or pair of metals whose spheres gain most s electrons in r²SCAN. Beside an H, those must also match the metals that hold the electrons in our DFT code. If that leaves no O or no metal, the most changed one is added, which is that within 4 Å whose 1s level the defect moves most, up or down. In, Ga and Zn count as bonded to O within 2.65, 2.35 and 2.5 Å, and to H within 2.45, 2.2 and 2.25, and H to O within 1.3.", "film's_making": "The film is modelled by 8 cubic, periodic and stoichiometric cells of 168 atoms, with no surface and no hydrogen of their own. A learned potential cooled each from a melt, at 10 K/ps from 1,900 to 700 K, at no pressure. r²SCAN relaxed the cells to zero pressure, though a cube keeps a shear stress of about 1 GPa, and aged them: it put a vacancy (neutral, and +2) or a proton at each O, or a hydride beside each metal atom, relaxed, undid that and relaxed again, and kept any form that was over 0.04 eV lower with no O–O or metal–metal bond. A wider search can still find lower ones. A sputtered or ALD film isn't made so, and its structure may differ.", "known_errors": "Against PySCF's r²SCAN with all electrons in 11 small molecules, the gradients at In, Ga and Zn were on average 10 to 12% too small with the usual potentials, and 2 to 4% with semicore ones, which free the next s and p shells. With either they were about 4% too small at O, and 3% too large at H. In four cells of amorphous InGaZnO₄, semicore potentials raised In's by 10%, Ga's by 9% and Zn's by 4%. No value here is corrected for that. In five defects' cells with the usual potentials, a cutoff of 600 eV or four k-points moved an element's in r²SCAN by under 1% on average. No larger cell was tried, and no second code has repeated a film.", "lab_check": "Against seven measured couplings of Zn, Ga and O in crystalline oxides and hydroxides, r²SCAN's median miss was 20%, which misses our bar of 15%, LAK's 20% and HSE06's 18%. r²SCAN's were 20 to 26% too small at three Ga, 43% at the one Zn, and up to 17% too large at three O. With semicore potentials, which we tried afterwards, its median miss was 18%. We found none at In or H, or in a film.", "series": "Quadrupole couplings: added H atoms in amorphous Ga–Zn oxide (Ga:Zn = 2:1)", "cell": {"name": "cell 2, site 126", "atoms_with_no_defect": "Ga48 Zn24 O96", "side_Å": 12.77, "film's_density_g/cm³": 5.08}, "charge": "−1", "hydrogen_is": "H on metal", "atoms_within_4_Å_of_the_defect_or_described_below,_by_their_numbers_in_this_cell,_xyz_in_Å": "H 168: 0.00 0.00 0.00; Zn 48: -0.95 -0.82 -1.17; Zn 63: 1.49 -0.22 1.00; Zn 53: 0.55 1.44 -1.14; O 82: 2.05 1.58 0.29; O 126: -0.03 -0.53 2.59; O 101: -0.06 0.36 -2.64; O 83: -0.57 2.08 1.75; O 140: 2.38 -1.67 -0.16; O 85: 0.00 -2.44 -1.63; O 135: -2.87 -0.34 -0.93; Ga 8: -0.72 -2.18 2.11; O 119: -1.52 -2.72 0.58; O 93: -0.61 3.09 -0.70; Ga 7: 1.84 -2.41 -1.74; Zn 71: 1.18 3.00 1.47; Ga 24: -0.91 1.18 3.29; O 128: 2.70 -1.00 2.40; Ga 34: -1.81 3.30 0.97; O 87: 1.91 2.73 -2.08", "about_this_form": ["This form came from a search for H on metal, which usually isn't the lowest at this charge: in r²SCAN a hydroxyl beside a metal–metal bond is often lower.", "The film doesn't go back once this defect is undone, so its changes include a lasting rearrangement."], "nuclei": [{"nucleus": "²H of atom 168", "is": "an H on metal", "neighbours_(and_how_many_O_each_metal_has)": "Zn at 1.72 Å (3 O), Zn at 1.81 Å (4 O), Zn at 1.92 Å (4 O); nearest O at 2.60 and 2.65 Å", "C_Q_MHz": {"r²SCAN": 0.047, "LAK": 0.048, "HSE06": 0.049}, "η": {"r²SCAN": 0.59, "LAK": 0.6, "HSE06": 0.61}}, {"nucleus": "¹⁷O of atom 101", "is": "the most changed O within 4 Å", "neighbours_(and_how_many_O_each_metal_has)": "Zn at 1.95 Å (4 O), Zn at 1.98 Å (4 O), Zn at 2.09 Å (3 O), Zn at 2.09 Å (5 O)", "from_the_defect_Å": 2.67, "in_the_perfect_film": "Zn at 1.81 Å (4 O), Zn at 1.84 Å (4 O), Zn at 1.91 Å (5 O)", "moved_from_there_Å": 2.36, "in_the_perfect_film_in_r²SCAN": {"C_Q_MHz": 5.22, "η": 0.21}, "C_Q_MHz": {"r²SCAN": 3.02, "LAK": 2.85, "HSE06": 3.1}, "η": {"r²SCAN": 0.54, "LAK": 0.52, "HSE06": 0.56}}, {"nucleus": "⁶⁷Zn of atom 48", "is": "the nearest metal to an H on metal", "neighbours": "O at 1.93, 1.99 and 2.09 Å; H at 1.72 Å; nearest metal Zn at 2.71 Å", "from_the_defect_Å": 1.72, "in_the_perfect_film": "O at 1.84, 1.93, 1.97 and 2.05 Å; nearest metal Ga at 2.90 Å", "moved_from_there_Å": 0.59, "in_the_perfect_film_in_r²SCAN": {"C_Q_MHz": 31.2, "η": 0.33}, "C_Q_MHz": {"r²SCAN": -16.2, "LAK": -16.2, "HSE06": -16.3}, "η": {"r²SCAN": 0.61, "LAK": 0.63, "HSE06": 0.61}}], "other_atoms_within_4_Å": {"columns": "the atom (and its neighbours), its distance from the defect in Å, C_Q in MHz in the perfect film in r²SCAN, the same here in r²SCAN, LAK and HSE06, and η here in r²SCAN", "rows": ["Zn 63 (4 O and 1 H, was 5 O) 1.81 -28.1 -14.6 -15.1 -15.3 0.17", "Zn 53 (4 O and 1 H, was 4 O) 1.92 -42.0 -18.6 -18.7 -19.2 0.59", "O 82 (GaZn3) 2.60 -4.36 -3.55 -3.36 -3.70 0.40", "O 126 (Ga2Zn2) 2.65 -3.94 -3.63 -3.48 -3.76 0.43", "O 83 (Ga2Zn) 2.78 6.24 5.71 5.43 5.82 0.16", "O 140 (Ga2Zn) 2.92 -5.07 4.71 4.28 4.96 0.82", "O 85 (Ga2Zn) 2.93 5.28 5.47 5.10 5.65 0.54", "O 135 (Ga2Zn) 3.03 5.87 6.12 5.67 6.32 0.41", "Ga 8 (4 O) 3.12 -16.5 -19.8 -19.9 -20.7 0.57", "O 119 (Ga3, was Ga3Zn) 3.17 -3.51 -4.26 -4.07 -4.40 0.95", "O 93 (Ga3Zn) 3.23 -1.90 -1.91 -1.88 -1.95 0.49", "Ga 7 (4 O) 3.49 15.6 12.4 12.3 12.8 0.79", "Zn 71 (4 O) 3.54 8.4 9.0 9.3 9.3 0.72", "Ga 24 (5 O, was 4 O) 3.61 -16.0 15.2 15.6 15.8 0.94", "O 128 (GaZn3) 3.75 3.30 3.30 3.08 3.43 0.31", "Ga 34 (6 O) 3.88 -18.2 -22.8 -22.9 -23.5 0.81", "O 87 (Ga2Zn2, was GaZn2) 3.93 4.07 2.92 2.88 2.97 0.21"]}, "run_times": ["r²SCAN ground state, with core levels and field gradients, in VASP, 2 runs (168 to 169 atoms): 438 to 451 s each on 16 vCPUs (AMD EPYC, Intel Xeon).", "LAK ground state, with core levels and field gradients, in VASP (169 atoms): 682 s on 16 vCPUs (Intel Xeon).", "HSE06 ground state, with core levels and field gradients, in VASP (169 atoms): 3,183 s on 16 vCPUs (Intel Xeon)."]}